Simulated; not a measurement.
{"property": "adsorption energy", "adsorbate": "BMe3", "adsorbate_name": "trimethylborane", "adsorbate_formula": "C3H9B", "surface": "bare Rh(111)", "series": ["Adsorption of compounds of B on bare Rh(111), changing the ligands", "Adsorption of the compounds MMe3 on bare Rh(111), changing the central atom M", "Adsorption of BMe3 on the close-packed faces of bare metals, changing the metal"], "definition": "The energy of the slab with one adsorbate, less those of the relaxed clean slab and the free adsorbate, so that a negative one means binding. It has no zero-point, thermal or spin–orbit term.", "method": "Plane-wave PAW DFT, with a dipole correction and Gaussian smearing of 0.2 eV, extrapolated to none. r²SCAN+rVV10 relaxed the slabs at a cutoff of 570 eV with a shifted 2×2 mesh, and their energies are single points with a Γ-centred 3×3 mesh. rev-vdW-DF2 and vdW-DF2 each relaxed the lowest structure and its references again, with no search of its own (so a looser form may be lower in it) and with the slab scaled to its own lattice, at 510 eV (570 for vdW-DF2). The free adsorbate is in a box, at Γ with 0.01 eV of smearing, relaxed from a conformer that the learned potential OrbMol chose. The DFT code's cutoffs are the middle of a smooth edge, and its single points have its search for lower electronic states. The slab's runs have no spin, though r²SCAN+rVV10 would lower the clean one's free energy at this smearing by 0.10 eV by making it magnetic, which is probably an artefact.", "slab": "The slab was cut from the bulk crystal, with 4 atomic layers. The lowest 2 are held at the bulk's places. Its cell has 64 Rh, and one adsorbate on one side, which is 1.01 per nm².", "search": "The learned potential PET-MAD with D3 and another learned potential proposed poses from 240 starts and 48 further moves. DFT took a few steps in 10 trials, and went on to relax 4. The search was for the whole molecule, and didn't look for its reactions, whose products may lie much lower. Starts were put in contact, so a barrier may lie between the gas and a structure here.", "known_errors": "Against 16 measured energies of NH₃ and small organic molecules on Cu, Ag, Au and Pt, r²SCAN+rVV10 failed our check. It missed them by 0.22 eV on average (31% of their mean), always binding too strongly, and changes between like cases by 0.22 eV (42%). The other methods' errors in the energies were 11% in rev-vdW-DF2, 34% in vdW-DF2 and 55% in RPBE (4 cases). None of those adsorbates had B. Against the RPA on its own structures, on Cu, Ru, Mo and TiN, r²SCAN+rVV10 bound molecules more strongly by 0.42 eV on average (44%, in 38 cases), and atoms and radicals by 0.45 eV (12%, in 17). rev-vdW-DF2 did so by 21% and 13%. In 70 random cases, two searches that were at least as thorough as this one differed by over 0.05 eV in five (by up to 1.2 eV, or about 50%), and in a sixth only one of them found a minimum with the molecule whole. So a lower structure is missed in a few per cent or more. In 25 cases, 1.3 to 2 times the area moved the energy by 0.02 eV on average (1%), and 0.19 at most. On ten metallic faces two more held layers moved CO's and O's energies by 0.06 eV on average (2%), and by 0.13 at most.", "adsorption_energy_eV": {"r²SCAN+rVV10": -1.04, "rev-vdW-DF2": -0.76, "vdW-DF2": -0.39}, "agreement": "The 3 functionals agree on the sign. They span 0.65 eV, or 62% of r²SCAN+rVV10's value.", "log10_of_the_desorption_rate_per_s": {"about": "Only an estimate, which takes the binding energy for the barrier. Its prefactor of 1e16 per second is assumed, and could be off by two or three powers of ten. Each 0.1 eV of error in the energy is about another, and r²SCAN+rVV10 mostly binds too strongly, so the true rate is probably higher, and may lie outside the range. A reaction may come first.", "150 °C": {"r²SCAN+rVV10": 4, "range_over_the_functionals": [4, 11]}, "300 °C": {"r²SCAN+rVV10": 7, "range_over_the_functionals": [7, 13]}}, "in_r²SCAN+rVV10": {"geometry": {"about": "A bond here is a distance within 0.4 Å of the sum of two covalent radii, or 0.3 Å with H.", "binding": "3 of its H are each bonded to 1 Rh of the surface; 3 of its C are each bonded to 1 Rh of the surface; its B is bonded to 3 Rh of the surface.", "bonds_to_the_surface": {"adsorbate H (which had bonds to 1 C) to surface Rh": {"ang": [1.84, 1.85, 1.85], "bond_index_ICOBI": [0.1, 0.1, 0.1]}, "adsorbate C (which had bonds to 1 B and 3 H) to surface Rh": {"ang": [2.34, 2.36, 2.36], "bond_index_ICOBI": [0.16, 0.15, 0.15]}, "adsorbate B (which had bonds to 3 C) to surface Rh": {"ang": [2.52, 2.55, 2.55], "bond_index_ICOBI": [0.19, 0.18, 0.18]}}, "height_of_its_lowest_B_over_the_outermost_Rh_ang": 2.08, "its_most_changed_bonds_free_and_adsorbed_ang": {"C–H": [[1.091, 1.164], [1.091, 1.16], [1.093, 1.161], [1.099, 1.091]], "B–C": [[1.567, 1.609], [1.567, 1.608], [1.568, 1.608]]}, "angles_free_and_adsorbed_deg": {"at its bonded B": [[119.6, 120.1, 120.3], [115.1, 115.2, 115.2]]}, "largest_move_in_the_slab_but_for_H_ang": {"Rh": 0.12}, "shortest_distance_to_its_periodic_images_ang": 6.47}, "parts_of_the_energy_eV": {"straining_the_slab": 0.18, "straining_the_adsorbate": 1.11, "between_its_periodic_images_without_the_slab": 0.0, "joining_the_two_in_those_shapes": -2.33}, "rVV10's_term_within_the_whole_eV": -0.59, "bader_charges_e": {"net_on_the_adsorbate's_atoms": -0.11, "at_its_closest_bonds_before_and_after": {"adsorbate H (which had bonds to 1 C)": [-0.02, 0.01], "adsorbate C (which had bonds to 1 B and 3 H)": [-0.67, -0.7], "adsorbate B (which had bonds to 3 C)": [2.08, 1.83], "surface Rh": [-0.06, 0.04]}}, "dipole_of_the_free_adsorbate_debye": 0.04, "work_function_clean_and_covered_eV": [5.23, 4.36], "d_band_centre_of_the_clean_site_from_the_fermi_level_eV": {"Rh": -1.91}, "other_relaxed_structures": [{"binding": "3 of its H are each bonded to 1 Rh of the surface; 3 of its C are each bonded to 1 Rh of the surface; its B is bonded to 3 Rh of the surface.", "closest_bonds": ["adsorbate H (which had bonds to 1 C) to surface Rh, 1.86 Å", "adsorbate H (which had bonds to 1 C) to surface Rh, 1.86 Å"], "energy_from_the_same_zero_eV": -1.01}], "structure": {"about": "In Å, from the slab's nearest atom, with z along the outward normal.", "cell_ang": [[10.714, 0.0, 0.0], [-5.357, 9.279, 0.0], [0.0, 0.0, 27.0]], "adsorbate": ["B 1.35 -0.78 1.98", "C 2.60 0.17 2.34", "H 3.19 -0.32 3.12", "H 2.31 1.16 2.66", "H 3.50 0.38 1.63", "C 1.54 -2.33 2.34", "H 2.54 -2.57 2.69", "H 0.80 -2.61 3.10", "H 1.32 -3.22 1.63", "C -0.09 -0.16 2.34", "H 0.04 0.62 3.09", "H -0.80 -0.91 2.69", "H -0.75 0.47 1.62"], "nearest_atoms_of_the_slab": ["Rh 0.00 0.00 0.00", "Rh 1.37 -2.37 -0.01", "Rh 2.74 -0.01 -0.01", "Rh -1.32 2.33 -0.12", "Rh 0.01 -4.68 -0.13", "Rh 5.42 -0.02 -0.13", "Rh -2.68 -0.02 -0.13", "Rh 2.73 -4.68 -0.13", "Rh 4.06 2.32 -0.13", "Rh 1.37 2.34 -0.13", "Rh -1.34 -2.36 -0.13", "Rh 4.09 -2.36 -0.12"]}}, "as_the_other_functionals_relaxed_it": {"rev-vdW-DF2": {"lattice_longer_by_percent": 0.6, "bond_from_its_H_to_Rh_ang": 1.85}, "vdW-DF2": {"lattice_longer_by_percent": 4.3, "binding": "No atom of it is within bonding distance of the surface, and it has no ordinary hydrogen bond.", "distance_from_its_H_to_Rh_ang": 2.87}}, "orbital_levels_from_the_vacuum_eV": {"about": "An empty level within 1.2 eV of the vacuum is left out.", "r²SCAN+rVV10": {"free_adsorbate": {"highest_filled": -7.38}}}, "runs_below": "They are those on the slab with its adsorbate, and any that ran out of memory. The references' had like inputs, and are left out with their warnings. The first steps were stopped after six on purpose, which the DFT code can call a failure.", "run_times": ["relaxations with a learned potential, and not DFT (77 atoms): 23 s on one shared H100.", "search for poses with the learned potential PET-MAD-S 1.6.0 and D3 (77 atoms): 1,067 s on 16 vCPUs (Intel Xeon).", "r²SCAN+rVV10 first steps from several poses in the DFT code, 3 runs (77 atoms): 486 to 901 s each on 8 vCPUs (AMD EPYC).", "r²SCAN+rVV10 relaxation, 3 runs (77 atoms): 487 to 939 s each on 8 vCPUs (Intel Xeon).", "r²SCAN+rVV10 single point, 2 runs (77 atoms): 454 to 770 s each on 8 vCPUs (AMD EPYC).", "rev-vdW-DF2 relaxation (77 atoms): 334 s on 8 vCPUs (Intel Xeon).", "rev-vdW-DF2 single point (77 atoms): 131 s on 8 vCPUs (Intel Xeon).", "vdW-DF2 relaxation (77 atoms): 2,516 s on 8 vCPUs (Intel Xeon).", "vdW-DF2 single point (77 atoms): 401 s on 8 vCPUs (Intel Xeon)."]}